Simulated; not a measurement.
{"formula": "Cs3Ce2PaSe6", "space_group": "C2/m", "property": "electric field gradients and quadrupole couplings", "method": {"name": "r²SCAN+rVV10", "program": "dft", "known_error": "These runs use the DFT code's usual PAW data, as the ground state did."}, "notes": ["The gradients are for atoms at rest. Vzz is the tensor's principal value of largest size. A coupling is the size of eQVzz/h, for the isotope's tabulated quadrupole moment Q (Stone, IAEA, INDC(NDS)-0833, 2021). A site's number counts its element's sites in the structure's order.", "Spin–orbit coupling is left out, which can move the gradients at and beside Ce and Pa. In our tests it moved some heavy elements' by next to nothing, and Bi's in Bi₂Se₃ by over half.", "The gradients are those of the magnetic state, whose order, uneven filling of the orbitals or slight distortion can give a site a gradient or an asymmetry that the structure's symmetry forbids. Where it makes a site's atoms differ, the largest is given. An NQR line leaves out the hyperfine field of that order, which would split it.", "The remaining notes are on the crystal's structure and ground state.", "Few compounds of Pa have been made, so a missing competing phase is likelier than usual.", "r²SCAN leaves the 4f electron of trivalent Ce at the Fermi level, which can make an insulator a metal. A partly filled 4f shell has several states in r²SCAN, and a calculation can end in one that is up to 0.1 eV per atom above the lowest.", "A partly filled 5f shell has several states in r²SCAN, and a calculation can end in one that is up to 0.1 eV per atom above the lowest, with another gap and another ranking of the magnetic orders.", "r²SCAN puts the filled 5f levels of protactinium too high and the empty ones too low, which can close a gap.", "r²SCAN+rVV10 can give a metal moments that are too large, or that the real one lacks, and can choose the wrong order."], "caution": "Some of these results are doubtful; see the notes after them.", "values": {"sites": {"Cs1": {"Vzz_1e21_V_per_m2": -12.7, "asymmetry": 0.08, "Vzz_axis": "at 42° to its shortest bond (to Se)", "isotope": "133Cs", "quadrupole_coupling_size_MHz": 1.05, "highest_NQR_line_MHz": 0.225}, "Cs2": {"Vzz_1e21_V_per_m2": -12.7, "asymmetry": 0.05, "Vzz_axis": "at 42° to its shortest bond (to Se)", "isotope": "133Cs", "quadrupole_coupling_size_MHz": 1.05, "highest_NQR_line_MHz": 0.225}, "Ce": {"Vzz_1e21_V_per_m2": null}, "Pa": {"Vzz_1e21_V_per_m2": null}, "Se1": {"Vzz_1e21_V_per_m2": -0.28, "asymmetry": 0.79}, "Se2": {"Vzz_1e21_V_per_m2": -0.44, "asymmetry": 0.96}}}, "structure": {"cell": {"a": 7.548, "b": 13.09, "c": 8.707, "beta": 106.8}, "sites": [["Cs", "2a", 0, 0, 0], ["Cs", "4g", 0, 0.3299, 0], ["Ce", "4h", 0, 0.1652, 0.5], ["Pa", "2d", 0, 0.5, 0.5], ["Se", "4i", 0.2421, 0, 0.6942], ["Se", "8j", 0.225, 0.3376, 0.6911]], "relaxed_in": "r²SCAN+rVV10", "starting_structure": "a calculated one from the Alexandria database"}, "ground_state": {"method": "r²SCAN+rVV10", "program": "dft", "energy_above_hull_meV_per_atom": 9, "magnetic_order": "antiferromagnetic", "kind_of_order_is_decided_in_this_method": false}, "notes_on_the_results": {"notes": ["In 10²¹ V/m², Vzz comes out as +2.91 (asymmetry 0.33) at Ce and +7.87 (asymmetry 0.31) at Pa. That isn't given as a value, since the f shell may be partly filled, and this calculation can't be relied on for which of its orbitals are filled.", "At Se1 and Se2, a coarser mesh of k-points may change the gradient by up to a quarter, or by 0.04 × 10²¹ V/m² where it is small.", "Where the asymmetry is near 1, Vzz's sign and axis say little.", "The remaining notes are on the crystal's structure and ground state.", "The ground state's moments on protactinium are the spins alone, without the orbital moments that spin–orbit coupling brings. The real moments on protactinium, and their order, may be quite different, or they may vanish."]}, "run_times": {"this_property": ["r²SCAN+rVV10 single point with electric field gradients, 3 runs (24 atoms, 288 k-points, spin-polarised): 12 to 15 min each on 16 vCPUs (Intel Xeon), summing to 39 min.", "r²SCAN+rVV10 search for the lowest filling of the orbitals with electric field gradients (24 atoms, 288 k-points, spin-polarised): 40 min on 16 vCPUs (Intel Xeon).", "r²SCAN+rVV10 single point with electric field gradients on a coarser k-mesh as a check, 3 runs (24 atoms, 147 k-points, spin-polarised): 4.0 to 5.5 min each on 16 vCPUs (Intel Xeon), summing to 14 min.", "r²SCAN+rVV10 search for the lowest filling of the orbitals with electric field gradients on a coarser k-mesh as a check (24 atoms, 147 k-points, spin-polarised): 19 min on 16 vCPUs (Intel Xeon).", "Together these used 30 vCPU-hours."]}}